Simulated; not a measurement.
{"formula": "Ba2MnNbS6", "space_group": "Fm-3m", "property": "plasma frequency and Fermi velocity", "method": {"name": "r²SCAN", "program": "The DFT code and BoltzTraP2 26.3.1", "known_error": "In our tests on 28 metals, its plasma frequencies missed the measured ones by 13% in the median and were mostly too high, most of all in the magnets Fe and FeSn, at 1.7 and 2.6 times the measured."}, "notes": ["BoltzTraP2 interpolated the bands from 770 irreducible k-points. The sums over the Fermi surface are at 300 K, without spin–orbit coupling. The plasma frequency is Drude's, unscreened. All electrons are taken to have one mean free path λ, which isn't calculated. Correlations that make electrons heavier are left out.", "These are the figures of the magnetic order that is given, and can change much with that order.", "The remaining notes are on the crystal's structure and ground state.", "Without a U, r²SCAN can turn an insulating sulfide or selenide with moments into a metal, as r²SCAN did GaV₄S₈ in our tests, though most such metals had no gap in HSE06 either.", "r²SCAN can give a metal moments that are too large, or that the real one lacks, and can choose the wrong order."], "values": {"plasma_frequency_eV": 2.55, "rms_fermi_velocity_1e5_m_per_s": 4.35, "resistivity_times_mean_free_path_1e-16_ohm_m2": 40.8}, "structure": {"cell": {"a": 9.712}, "sites": [["Ba", "8c", 0.25, 0.25, 0.25], ["Mn", "4a", 0, 0, 0], ["Nb", "4b", 0.5, 0.5, 0.5], ["S", "24e", 0.2495, 0, 0]], "relaxed_in": "r²SCAN", "starting_structure": "a calculated one from the Open Quantum Materials Database"}, "ground_state": {"method": "r²SCAN", "program": "dft", "energy_above_hull_meV_per_atom": 74, "magnetic_order": "antiferromagnetic"}, "notes_on_the_results": {"notes": ["On their own k-mesh, these sums have 0.30 states per eV and atom at the Fermi level."]}, "run_times": {"this_property": ["r²SCAN single point with band energies, 10 runs (20 atoms, 216 k-points, spin-polarised): from 19 s (bands at 24 k-points) to 94 s (bands at 320 k-points) on 16 vCPUs (AMD EPYC), summing to 10 min.", "BoltzTraP2, band interpolation and Boltzmann transport, 5 runs (20 atoms, 16 bands): from 4 s (24 irreducible k-points) to 8 s (770 irreducible k-points) on 4 vCPUs (Intel Xeon), summing to 25 s.", "Together these used 2.7 vCPU-hours."]}}